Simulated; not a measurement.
{"formula": "PtO2N2", "space_group": "R-3m", "property": "phonon spectrum", "method": {"name": "harmonic phonons by finite displacements in r²SCAN+rVV10", "program": "The DFT code for the forces and phonopy 4.13 for the interpolation, with our own scripts for the force constants and sums", "known_error": "In our tests of r²SCAN on insulators without moments, the highest optical frequency at Γ, without any longitudinal shift, was typically 1.3% from the measured one (91 crystals) and the entropy at 298 K 1.2% (62), with nine in ten within about 6 and 4%, but one soft polar mode was 30% too low."}, "notes": ["The force constants are from frozen waves at 8 distinct wavevectors, on a superlattice that is at least 12 Å across.", "The LO–TO splitting is from Born charges and ε∞ found by perturbation theory with r²SCAN.", "The sums over the modes are given whether or not the crystal survives to each temperature, and leave out anharmonicity and thermal expansion.", "An instability between the calculated wavevectors could be missed, as could a weak one to a uniform strain.", "The Debye temperature is that of a Debye spectrum with the same mean frequency, and can lie far from the usual one, which rests on the sound waves.", "Wavevectors q are in the reciprocal axes of the conventional cell.", "The values leave out spin–orbit coupling.", "The remaining notes are on the crystal's structure and ground state.", "In our tests on compounds of Rh, Ir, Pd, Pt or Au with oxygen or a halogen, the gap in r²SCAN+rVV10 was typically 30 to 50% narrower than HSE06's, which may itself be too wide."], "caution": "Some of these results are doubtful; see the notes after them.", "values": {"has_imaginary_modes": null, "highest_frequency_cm-1": 2411, "optical_frequencies_at_gamma_cm-1": [60, 60, 89, 95, 95, 510, 556, 556, 561, 561, 587, 2411], "frequencies_at_zone_boundary_cm-1": {"q = (0, 0, 3/2)": [6, 6, 29, 57, 57, 84, 95, 95, 510, 556, 556, 561, 561, 591, 2411], "q = (0, 1/2, 1)": [64, 101, 118, 135, 146, 200, 201, 289, 439, 537, 539, 566, 594, 598, 2406], "q = (1/2, 0, 1/2)": [67, 99, 119, 133, 146, 200, 201, 289, 439, 537, 539, 566, 594, 598, 2406]}, "dispersion_cm-1": {"(ζ, 0, 0)": {"ζ = 0": [0, 0, 0, 60, 60, 89, 95, 95, 510, 556, 556, 561, 587, 636, 2411], "ζ = 3/8*": [69, 98, 112, 120, 131, 177, 187, 258, 459, 534, 547, 570, 586, 604, 2407], "ζ = 3/4": [64, 79, 92, 98, 117, 124, 148, 185, 507, 532, 555, 568, 576, 621, 2408], "ζ = 9/8*": [19, 56, 70, 79, 91, 98, 100, 103, 519, 545, 556, 568, 578, 623, 2410], "ζ = 3/2": [64, 101, 118, 135, 146, 200, 201, 289, 439, 537, 539, 566, 594, 598, 2406]}, "(ζ, ζ, 0)": {"ζ = 0": [0, 0, 0, 60, 60, 89, 95, 95, 510, 556, 556, 561, 587, 636, 2411], "ζ = 1/6*": [70, 75, 101, 110, 119, 148, 158, 207, 503, 545, 547, 548, 591, 614, 2408], "ζ = 1/4": [66, 110, 124, 126, 147, 184, 212, 268, 481, 508, 544, 553, 595, 624, 2406], "ζ = 1/3*": [65, 115, 121, 151, 174, 175, 261, 261, 491, 508, 509, 576, 576, 641, 2406], "ζ = 1/2": [64, 101, 118, 135, 146, 200, 201, 289, 439, 537, 539, 566, 594, 598, 2406]}, "(0, 0, ζ)": {"ζ = 0": [0, 0, 0, 60, 60, 89, 95, 95, 510, 556, 556, 561, 561, 592, 2411], "ζ = 3/8*": [2, 2, 11, 60, 60, 88, 95, 95, 510, 556, 556, 561, 561, 592, 2411], "ζ = 3/4*": [4, 4, 20, 59, 59, 86, 95, 95, 510, 556, 556, 561, 561, 591, 2411], "ζ = 9/8*": [5, 5, 26, 57, 57, 84, 95, 95, 510, 556, 556, 561, 561, 591, 2411], "ζ = 3/2": [6, 6, 29, 57, 57, 84, 95, 95, 510, 556, 556, 561, 561, 591, 2411]}}, "density_of_states": {"bin_width_cm-1": 200, "percent_of_modes": [46, 7, 34, 6, 0, 0, 0, 0, 0, 0, 0, 0, 7]}, "mean_frequency_cm-1": 453, "mean_frequency_by_element_cm-1": {"Pt": 202, "O": 535, "N": 497}, "debye_temperature_of_the_mean_frequency_K": 870, "widest_gap_cm-1": 1765, "branch_groups": [{"branches": 8, "range_cm-1": [0, 289], "kinetic_energy_percent": {"N": 62, "Pt": 34}}, {"branches": 6, "range_cm-1": [439, 641], "kinetic_energy_percent": {"O": 95}}, {"branches": 1, "range_cm-1": [2406, 2411], "kinetic_energy_percent": {"N": 100}}], "zero_point_energy_meV_per_atom": 84.3, "vibrational_free_energy_meV_per_atom": {"50 K": 84, "100 K": 81, "200 K": 68, "298 K": 47, "600 K": -51, "1000 K": -234}, "vibrational_entropy_J_per_K_mol_atoms": {"50 K": 2.8, "100 K": 8.2, "200 K": 16.9, "298 K": 23.6, "600 K": 37.9, "1000 K": 49.5}, "isochoric_heat_capacity_J_per_K_mol_atoms": {"50 K": 5.3, "100 K": 10.0, "200 K": 15.3, "298 K": 18.5, "600 K": 22.0, "1000 K": 23.4}, "isochoric_specific_heat_at_298_K_J_per_g_K": 0.362, "mean_on_site_force_constant_N_per_m": {"Pt": 673, "O": 279, "N": 807}, "rms_displacement_along_one_axis_at_298_K_Å": null, "rms_displacement_along_one_axis_at_0_K_Å": null, "rms_displacement_by_axis_at_298_K_Å": null}, "structure": {"cell": {"a": 3.134, "c": 23.612}, "sites": [["Pt", "3a", 0, 0, 0], ["O", "6c", 0, 0, 0.2942], ["N", "6c", 0, 0, 0.4768]], "relaxed_in": "r²SCAN+rVV10", "starting_structure": "a calculated one from the Alexandria database"}, "ground_state": {"method": "r²SCAN+rVV10", "program": "dft", "energy_above_hull_meV_per_atom": 73, "magnetic_order": "none"}, "notes_on_the_results": {"notes": ["No mode is imaginary at the wavevectors that were calculated. Between them the interpolation dips to 15i cm⁻¹ in a few modes, which is probably its own error. Calculated directly at q = (1/8, 0, 1/8), where it gave 10i, the lowest mode is 19 cm⁻¹.", "The mode of 6 cm⁻¹ at q = (0, 0, 3/2) is within the calculation's noise of zero, and so might be imaginary.", "The optical frequencies at Γ are without the shift of the longitudinal modes, which takes none above the highest.", "The zone's boundary is listed only where a wave doubles the cell. The softest mode there has 82% of its kinetic energy on Pt and 14% on O, and moves the atoms mostly perpendicular to c.", "The displacements are unsettled and may be far off, and the sums at 50 to 200 K are less sure than the rest, since they rest on the longest waves, which the interpolation makes too soft.", "The dispersion's lines are in the reciprocal axes of the conventional cell, and run from Γ up to the wave that doubles the primitive cell. A point with * is interpolated, which is least sure for the lowest branches, and can make a real mode imaginary. At ζ = 0 the longitudinal modes have their shift for that direction. Here the interpolation may well make the lowest modes too soft."]}, "run_times": {"this_property": ["r²SCAN+rVV10 single point, 8 runs (5 atoms): from 7 s to 15 s (both of those: 512 k-points) on 4 vCPUs (AMD EPYC), summing to 1.7 min.", "r²SCAN+rVV10 single point, 40 runs: from 7 s (10 atoms, 256 k-points) to 32 s (40 atoms, 60 k-points) on 16 vCPUs (AMD EPYC), summing to 9.9 min.", "r²SCAN DFPT permittivity and Born charges with their ground state (5 atoms, 338 k-points, further k-points of its own for the field's response): 12 s on 4 vCPUs (AMD EPYC).", "phonopy, phonon spectrum and thermal properties from given force constants (5 atoms): 2 s on 4 vCPUs (AMD EPYC).", "phonopy, phonon density of states from given force constants (5 atoms): 2 s on 4 vCPUs (AMD EPYC).", "phonopy, phonon dispersion from given force constants (5 atoms): 2 s on 4 vCPUs (AMD EPYC).", "Together these used 2.8 vCPU-hours."]}}